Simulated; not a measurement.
{"formula": "Mg4CuGa5", "space_group": "I4", "property": "relaxed structure and formation energy", "method": {"name": "r²SCAN", "program": "dft", "known_error": "On alloys and other crystals with few anions or none in our tests, it missed measured formation enthalpies by 0.05 eV per atom and volumes by 1.5% on average. Its competing phases and elements may have used any of our builds. Put on one zero, their energies agreed within 0.13 meV per atom in nine of ten, but about one magnetic run in fifty ended in another state."}, "notes": ["The hull is built from a list of measured and predicted phases of these elements, in the same method. Most of those were relaxed by a learned potential and then loosely by DFT, which in a few left the potential's cell as it was.", "In our tests the cohesive energies of 22 transition metals missed by 0.4 eV per atom on average, and a compound carries its elements' errors in proportion.", "The states at the Fermi level are averaged over about 0.1 eV.", "A label such as Ga1 counts that element's sites, in the structure's order.", "The formation energy is relative to hcp Mg, fcc Cu and α-Ga.", "Our list of phases has no other structure of this formula, so none was compared."], "values": {"formation_energy_eV_per_atom": -0.082, "energy_above_hull_meV_per_atom": 100, "cohesive_energy_eV_per_atom": 2.57, "band_gap_eV": 0.0, "states_at_fermi_level_per_eV_per_atom": 0.26, "unenhanced_sommerfeld_coefficient_mJ_per_K2_per_mol_of_atoms": 0.6, "density_g_per_cm3": 4.42, "volume_Å3_per_atom": 19.16, "magnetic_order": "none", "dimensions_of_bonding": 3, "is_polar": true, "nearest_neighbours_Å": {"Cu–Ga": 2.37, "Mg–Cu": 2.73}, "neighbours": {"Mg": "1 Cu at 2.73 Å, 6 Ga at 2.78 to 3.20 Å and 1 Mg at 3.17 Å", "Cu": "5 Ga (1 at 2.37 and 4 at 2.55 Å) and 4 Mg at 2.73 Å", "Ga1": "1 Cu at 2.37 Å, 4 Ga at 2.63 Å and 4 Mg at 2.81 Å", "Ga2": "1 Cu at 2.55 Å, 3 Ga (1 at 2.63 and 2 at 2.64 Å) and 5 Mg at 2.78 to 3.20 Å"}, "lowest_mixture_of_other_formulas": [{"formula": "MgGa", "space_group": "Cmcm", "share_of_atoms": 0.4, "formation_energy_eV_per_atom": -0.173, "structure_is_by_analogy": true}, {"formula": "MgGa2", "space_group": "P6_3/mmc", "share_of_atoms": 0.3, "formation_energy_eV_per_atom": -0.149, "structure_is_from": "the Materials Project"}, {"formula": "MgCuGa", "space_group": "Cmcm", "share_of_atoms": 0.3, "formation_energy_eV_per_atom": -0.224, "structure_is_from": "our own calculations"}], "energy_above_that_mixture_meV_per_atom": 100}, "structure": {"cell": {"a": 8.018, "c": 5.96}, "sites": [["Mg", "8c", 0.0485, 0.3083, 0], ["Cu", "2a", 0, 0, 0.1846], ["Ga", "2a", 0, 0, 0.7865], ["Ga", "8c", 0.0686, 0.2223, 0.4764]], "relaxed_in": "r²SCAN", "before_relaxation": {"source": "a calculated one from the Alexandria database", "space_group": "I4", "cell": {"a": 8.381, "c": 5.58}, "sites": [["Mg", "8c", 0.0497, 0.311, 0], ["Cu", "2a", 0, 0, 0.2201], ["Ga", "2a", 0, 0, 0.788], ["Ga", "8c", 0.0927, 0.228, 0.4914]]}}, "notes_on_the_results": {"notes": ["DFT reaches this structure both by itself and after a learned potential has taken the relaxation's first steps. No distortion of lower symmetry was looked for, except any that an order of spins or orbitals brings, so the crystal may be unstable against one.", "No moments survive from a start with parallel spins.", "Its electrons could fill whole bands, but these overlap the next by at least 1.64 eV."]}, "run_times": {"relaxation_and_ground_state": ["The learned potential PET-MAD, first guess at the structure, which DFT may not use (10 atoms): 7 s on 4 vCPUs (AMD EPYC).", "r²SCAN single point, 5 runs (10 atoms): from 8 s (192 k-points, light settings) to 37 s (500 k-points) on 4 vCPUs (Intel Xeon), summing to 91 s.", "r²SCAN relaxation, 2 runs (10 atoms): 12 s (500 k-points, 4 steps) and 13 s (256 k-points, 7 steps) on 16 vCPUs (Intel Xeon).", "r²SCAN relaxation, 2 runs (10 atoms, 96 k-points): 10 s (2 steps) and 20 s (6 steps) on 4 vCPUs (Intel Xeon).", "r²SCAN single point with band energies (10 atoms, 256 k-points, bands at 191 k-points): 13 s on 16 vCPUs (Intel Xeon).", "Together these used 19 vCPU-minutes."]}}